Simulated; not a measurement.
{"series": "Binding of C₂H₂N₃⁻, to give Ag(I) with n × 1,2,4-triazole, at a net charge of +1 − n", "what_changes": "the number of ligands, n", "about": "These values are gathered from the members' own records, and the series may have further members that aren't given here. A pair of members is compared in the methods that have both. The methods disagree on it if two put it in opposite orders, each by more than any stated margin, and it's otherwise too close to tell if one is within that margin. Signs are counted likewise. A percentage is null where the mean size is within the margin. Agreement between methods doesn't show that they're right.", "quantities": [{"quantity": "log₁₀ K of binding, with 12 outer waters", "methods_and_checks": ["Single points in def2-TZVPD and SMD water, with any CCSD(T) in a local approximation (DLPNO) and near its basis limit, on B3LYP-D4's structures and vibrations of the lowest forms that a learned potential proposed, at 25 °C. Any CCSD(T) has ωB97M-V's outer waters. All methods share their arrangements, which scatter by about 6 kJ/mol a solute, so small differences between members may be chance. Against 553 binding constants that were measured, or follow from measured constants, ωB97M-V's values with 12 outer waters were 2.5 powers of ten off on average (50% of their mean size), with a mean error of +1.8. The other methods' average misses were: PBE0-D3(BJ) 3.3, r²SCAN-D4 2.9, CCSD(T) 2.5 (on 131). Between like-charged cases that differ only in the ion or the ligand, the 2741 changes were off by 67% of their measured mean size, and 92% of the 1754 of a power of ten or more had the right sign. Within one oxidation state, the 2708 changes were off by 67% of their measured mean size, and 92% of the 1736 of a power of ten or more had the right sign. The check of ωB97M-V, whose marks were 2 powers of ten, 50% and 85%, was missed."], "members": [{"member": "n = 1", "note": "[Ag(H₂O)₄]⁺ + C₂H₂N₃⁻ ⇌ [Ag(C₂H₂N₃)(H₂O)] + 3 H₂O. Its record lists a doubt.", "ωB97M-V": 4.1, "PBE0-D3(BJ)": 7.4, "r²SCAN-D4": 6.2}, {"member": "n = 2", "note": "[Ag(C₂H₂N₃)(H₂O)] + C₂H₂N₃⁻ ⇌ [Ag(C₂H₂N₃)₂]⁻ + H₂O.", "ωB97M-V": 5.5, "PBE0-D3(BJ)": 6.1, "r²SCAN-D4": 6.2, "CCSD(T)": 6.3}], "agreement": {"margin": 0.5, "all methods": {"on_each_member's_sign": {"agree": 2, "disagree": 0}, "on_each_pair's_order": {"agree": 0, "disagree": 1}}, "PBE0-D3(BJ) against ωB97M-V": {"on_each_member's_sign": {"agree": 2, "disagree": 0}, "on_each_pair's_order": {"agree": 0, "disagree": 1}, "mean_difference": 1.95, "mean_absolute_difference_as_percent_of_the_mean_size": 40.6, "mean_absolute_difference_in_changes_between_members_as_percent_of_their_mean_size": 192.9}, "r²SCAN-D4 against ωB97M-V": {"on_each_member's_sign": {"agree": 2, "disagree": 0}, "on_each_pair's_order": {"agree": 0, "disagree": 0, "too_close_to_tell": 1}, "mean_difference": 1.4, "mean_absolute_difference_as_percent_of_the_mean_size": 29.2, "mean_absolute_difference_in_changes_between_members_as_percent_of_their_mean_size": 100.0}}}, {"quantity": "log₁₀ K of binding, with no outer waters", "methods_and_checks": ["Single points in def2-TZVPD and SMD water, with any CCSD(T) in a local approximation (DLPNO) and near its basis limit, on B3LYP-D4's structures and vibrations of the lowest forms that a learned potential proposed, at 25 °C. Each species' form was chosen by ωB97M-V, allowing for outer waters, and so needn't be its lowest without them, or in another method. Against 553 binding constants that were measured, or follow from measured constants, ωB97M-V's values with no outer waters were 9.3 powers of ten off on average (185% of their mean size), with a mean error of +9.3. The other methods' average misses were: PBE0-D3(BJ) 10.0, r²SCAN-D4 10.1, LC-ωPBE-D3(BJ) 10.4, CCSD(T) 9.1 (on 188). Between like-charged cases that differ only in the ion or the ligand, the 2741 changes were off by 121% of their measured mean size, and 93% of the 1754 of a power of ten or more had the right sign. Within one oxidation state, the 2708 changes were off by 120% of their measured mean size, and 93% of the 1736 of a power of ten or more had the right sign. The check of ωB97M-V, whose marks were 2 powers of ten, 50% and 85%, was missed."], "members": [{"member": "n = 1", "note": "[Ag(H₂O)₅]⁺ + C₂H₂N₃⁻ ⇌ [Ag(C₂H₂N₃)(H₂O)] + 4 H₂O. Its record lists a doubt.", "ωB97M-V": 11.0, "PBE0-D3(BJ)": 13.3, "r²SCAN-D4": 12.2, "LC-ωPBE-D3(BJ)": 13.8, "CCSD(T)": 14.2}, {"member": "n = 2", "note": "[Ag(C₂H₂N₃)(H₂O)] + C₂H₂N₃⁻ ⇌ [Ag(C₂H₂N₃)₂]⁻ + H₂O.", "ωB97M-V": 9.5, "PBE0-D3(BJ)": 10.8, "r²SCAN-D4": 11.2, "LC-ωPBE-D3(BJ)": 10.7, "CCSD(T)": 10.3}], "agreement": {"margin": 0.5, "all methods": {"on_each_member's_sign": {"agree": 2, "disagree": 0}, "on_each_pair's_order": {"agree": 1, "disagree": 0}}, "PBE0-D3(BJ) against ωB97M-V": {"on_each_member's_sign": {"agree": 2, "disagree": 0}, "on_each_pair's_order": {"agree": 1, "disagree": 0}, "mean_difference": 1.8, "mean_absolute_difference_as_percent_of_the_mean_size": 17.6, "mean_absolute_difference_in_changes_between_members_as_percent_of_their_mean_size": 66.7}, "r²SCAN-D4 against ωB97M-V": {"on_each_member's_sign": {"agree": 2, "disagree": 0}, "on_each_pair's_order": {"agree": 1, "disagree": 0}, "mean_difference": 1.45, "mean_absolute_difference_as_percent_of_the_mean_size": 14.1, "mean_absolute_difference_in_changes_between_members_as_percent_of_their_mean_size": 33.3}, "LC-ωPBE-D3(BJ) against ωB97M-V": {"on_each_member's_sign": {"agree": 2, "disagree": 0}, "on_each_pair's_order": {"agree": 1, "disagree": 0}, "mean_difference": 2.0, "mean_absolute_difference_as_percent_of_the_mean_size": 19.5, "mean_absolute_difference_in_changes_between_members_as_percent_of_their_mean_size": 106.7}, "CCSD(T) against ωB97M-V": {"on_each_member's_sign": {"agree": 2, "disagree": 0}, "on_each_pair's_order": {"agree": 1, "disagree": 0}, "mean_difference": 2.0, "mean_absolute_difference_as_percent_of_the_mean_size": 19.5, "mean_absolute_difference_in_changes_between_members_as_percent_of_their_mean_size": 160.0}}}, {"quantity": "the product's shortest bond from the centre to that ligand, in Å", "methods_and_checks": ["B3LYP-D4 in C-PCM water, with no outer waters. Each species' form was chosen by ωB97M-V, allowing for outer waters, and so needn't be its lowest without them, or in another method."], "members": [{"member": "n = 1", "note": "In [Ag(C₂H₂N₃)(H₂O)].", "B3LYP-D4": 2.077}, {"member": "n = 2", "note": "In [Ag(C₂H₂N₃)₂]⁻.", "B3LYP-D4": 2.08}]}]}